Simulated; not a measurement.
{"formula": "Rb2Ag2HfTe4", "space_group": "C222", "property": "relaxed structure and formation energy", "method": {"name": "r²SCAN+rVV10", "program": "dft"}, "notes": ["A learned potential took the relaxation's first steps, and DFT finished it. No distortion of lower symmetry was looked for, except any that an order of spins or orbitals brings, so the crystal may be unstable against one.", "The values with spin–orbit coupling rest on a further run, with no atom moved. All the others leave it out.", "The hull is built from a list of measured and predicted phases of these elements, in the same method. Most of those were relaxed by a learned potential and then loosely by DFT, which in a few left the potential's cell as it was.", "In our tests the cohesive energies of 22 transition metals missed by 0.4 eV per atom on average, and a compound carries its elements' errors in proportion.", "A label such as Ag1 counts that element's sites, in the structure's order.", "The formation energy is relative to bcc Rb, fcc Ag, hcp Hf and trigonal Te.", "Our list of phases has no other structure of this formula, so none was compared.", "r²SCAN+rVV10 puts Cu's and Ag's filled d levels too high, so such a compound's gap is typically 0.6 to 1.1 eV too narrow, and can close."], "values": {"formation_energy_eV_per_atom": -0.864, "energy_above_hull_meV_per_atom": 0, "cohesive_energy_eV_per_atom": 3.61, "band_gap_eV": 1.67, "gap_is_direct": false, "least_direct_gap_eV": 1.89, "density_g_per_cm3": 5.8, "volume_Å3_per_atom": 34.23, "magnetic_order": "none", "formation_energy_with_spin_orbit_eV_per_atom": -0.86, "band_gap_with_spin_orbit_eV": 1.66, "least_direct_gap_with_spin_orbit_eV": 1.87, "dimensions_of_bonding": 3, "is_polar": false, "nearest_neighbours_Å": {"Hf–Te": 2.74, "Ag–Te": 2.81, "Rb–Te": 3.79}, "neighbours": {"Rb": "8 Te at 3.79 to 3.88 Å [RbTe₈ cube]", "Ag1": "4 Te at 2.81 Å and 2 Hf at 3.23 Å [AgTe₄ tetrahedron]", "Ag2": "4 Te at 2.81 Å and 2 Hf at 3.22 Å [AgTe₄ tetrahedron]", "Hf": "4 Te at 2.74 Å and 4 Ag (2 at 3.22 and 2 at 3.23 Å) [HfTe₄ tetrahedron]", "Te": "1 Hf at 2.74 Å, 2 Ag at 2.81 Å and 4 Rb at 3.79 to 3.88 Å"}, "lowest_mixture_of_other_formulas": [{"formula": "RbAgHfTe3", "space_group": "P2_1/m", "share_of_atoms": 0.667, "formation_energy_eV_per_atom": -0.91, "structure_is_from": "the Materials Project"}, {"formula": "RbAgTe", "space_group": "P6_3/mmc", "share_of_atoms": 0.333, "formation_energy_eV_per_atom": -0.747, "structure_is_from": "OQMD"}], "energy_above_that_mixture_meV_per_atom": -9}, "structure": {"cell": {"a": 6.461, "b": 14.797, "c": 6.446}, "sites": [["Rb", "4k", 0.25, 0.25, 0.2566], ["Ag", "2a", 0, 0, 0], ["Ag", "2c", 0.5, 0, 0.5], ["Hf", "2b", 0, 0.5, 0], ["Te", "8l", 0.2414, 0.3896, 0.7592]], "relaxed_in": "r²SCAN+rVV10", "before_relaxation": {"source": "a calculated one, made by putting other elements into a structure from the Materials Project or the Crystallography Open Database and relaxing it with the learned potential PET-OMat", "space_group": "C222", "cell": {"a": 6.582, "b": 15.218, "c": 6.573}, "sites": [["Rb", "4k", 0.25, 0.25, 0.2519], ["Ag", "2a", 0, 0, 0], ["Ag", "2c", 0.5, 0, 0.5], ["Hf", "2b", 0, 0.5, 0], ["Te", "8l", 0.2373, 0.3916, 0.763]]}}, "notes_on_the_results": {"notes": ["Through its 4 Te, each Ag shares edges with 2 Hf, and corners with 4 Ag (Ag–Te–Ag 109°). Through its 4 Te, Hf shares edges with 4 Ag. That count leaves out Rb.", "The relaxed crystal is itself among the listed phases, one from OQMD.", "No moments survive from a start with parallel spins.", "The band gap is indirect, from the zone-boundary point k = (0, 0, 0.5) to the zone-boundary point k = (0, 1, 0). The least direct gap lies at the zone-boundary point k = (0, 0, 0.5). Here k is in the reciprocal axes of the conventional cell."], "on_the_method": {"known_error": "On compounds with a large volume per atom in our tests, it missed measured formation enthalpies by 0.06 eV per atom and volumes by 1.7% on average. Its competing phases and elements may have used any of our builds. Put on one zero, their energies agreed within 0.13 meV per atom in nine of ten, but about one magnetic run in fifty ended in another state."}}, "run_times": {"relaxation_and_ground_state": ["The learned potential PET-MAD, first guess at the structure, which DFT may not use (9 atoms): 13 s on 4 vCPUs (Intel Xeon).", "r²SCAN+rVV10 single point, 3 runs (9 atoms): from 12 s (3×3×3 k-mesh) to 32 s (128 k-points) on 4 vCPUs, summing to 57 s.", "r²SCAN+rVV10 relaxation (9 atoms, 36 k-points, 5 steps): 21 s on 4 vCPUs (AMD EPYC).", "r²SCAN+rVV10 single point with band energies (9 atoms, 36 k-points, bands at 63 k-points): 9 s on 16 vCPUs (AMD EPYC).", "r²SCAN+rVV10 single point with band energies, 2 runs (9 atoms, 36 k-points): 10 s (bands at 13 k-points) and 15 s (bands at 16 k-points) on 4 vCPUs (AMD EPYC).", "r²SCAN+rVV10+SOC single point with band energies (9 atoms, 3×3×3 k-mesh, bands at 10 k-points): 10 s on 16 vCPUs (AMD EPYC).", "Together these used 13 vCPU-minutes."]}}